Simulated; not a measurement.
{"formula": "Sr6SbAs2P", "space_group": "P2_1/c", "property": "band gap", "method": {"name": "HSE06, without phonons or spin–orbit coupling, but for the values that name the coupling", "program": "dft", "known_error": "In our tests on 150 semiconductors to which it gave 1 to 4 eV, HSE06 missed the measured gap by 0.3 eV on average, and was up to about 1 eV too narrow in ionic ones."}, "notes": ["The change that spin–orbit coupling makes to the gap is from HSE06 made self-consistent with it.", "In our tests on 16 gaps under 4 eV, HSE06 with the coupling was 0.2 eV narrower than measured on average, and it can be 1 eV narrower in an ionic crystal."], "values": {"band_gap_eV": 1.46, "gap_type": "direct", "valence_top_at": "Γ", "conduction_bottom_at": "Γ", "least_direct_gap_eV": 1.46, "band_gap_with_spin_orbit_eV": 1.4, "least_direct_gap_with_spin_orbit_eV": 1.4}, "structure": {"cell": {"a": 7.833, "b": 8.307, "c": 13.471, "beta": 123.64}, "sites": [["Sr", "4e", 0.1329, 0.1625, 0.4569], ["Sr", "4e", 0.2088, 0.7059, 0.3915], ["Sr", "4e", 0.4165, 0.1011, 0.2628], ["Sb", "2a", 0, 0, 0], ["As", "4e", 0.2098, 0.0623, 0.7244], ["P", "2d", 0.5, 0, 0.5]], "relaxed_in": "r²SCAN+rVV10", "starting_structure": "a calculated one from the Alexandria database"}, "ground_state": {"method": "r²SCAN+rVV10", "program": "dft", "energy_above_hull_meV_per_atom": 97, "band_gap_eV": 1.26, "band_gap_with_spin_orbit_eV": 1.2, "magnetic_order": "none"}, "run_times": {"this_property": ["HSE06 single point with band energies (20 atoms, 18 k-points, bands at 7 k-points): 18 s on 32 vCPUs (AMD EPYC).", "HSE06 single point with band energies (20 atoms, 6 k-points, bands at 1 k-point): 18 s on 16 vCPUs (Intel Xeon).", "HSE06+SOC single point with band energies (20 atoms, 6 k-points, bands at 1 k-point): 2.4 min on 32 vCPUs (Intel Xeon).", "Together these used 91 vCPU-minutes."]}}